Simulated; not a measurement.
{"film": "amorphous In–Ga–Zn oxide (In:Ga:Zn = 1:4:1)", "defect": "an oxygen vacancy", "method": "Plane-wave PAW DFT in VASP 6.6.1, with the potentials In_d, Ga_d_GW, Zn, O and H, at 450 eV, in a periodic amorphous cell of about 72 metal atoms, made self-consistent at the one k-point (¼, ¼, ¼). Each run begins with a rough one in PBEsol, which in a charged cell gives a BRMIX warning, as it starts from neutral atoms. Every run is a single point at a structure that r²SCAN relaxed in our DFT code, in a cell that a learned potential had quenched. A defect's structure is a minimum from a search about one site. It needn't be the lowest there, nor its charge the stable one. The cell has one defect for about 100 O, and a uniform background cancels any charge. Its O are matched to the perfect film's by the least movement, which also names any vacant site, and a distance from the defect is from the nearest of that site and its H. r²SCAN and LAK are meta-GGAs, and HSE06 is a screened hybrid. A quadrupole coupling, as NMR sees it, is C_Q = eQV_zz/h, where V_zz is the largest principal value in size of the electric field gradient at the nucleus, with the atoms at rest and no spin. η is that tensor's asymmetry, from 0 to 1, and near 1 the sign of C_Q means little. Q is 2.85783 for ²H, −25.58 for ¹⁷O, 772 for ¹¹⁵In, 107 for ⁷¹Ga and 122 for ⁶⁷Zn, in mb (Pyykkö, Mol. Phys. 116, 1328, 2018), the last good to 8%. The cores are frozen, so their polarisation is left out. The atoms described are any H, any hydroxyl's O, the nearest metal to any H on metal and, where electrons are trapped, the nearby metal or pair of metals whose spheres gain most s electrons in r²SCAN. Beside an H, those must also match the metals that hold the electrons in our DFT code. If that leaves no O or no metal, the most changed one is added, which is that within 4 Å whose 1s level the defect moves most, up or down. In, Ga and Zn count as bonded to O within 2.65, 2.35 and 2.5 Å, and to H within 2.45, 2.2 and 2.25, and H to O within 1.3.", "film's_making": "The film is modelled by 8 cubic, periodic and stoichiometric cells of 174 atoms, with no surface and no hydrogen of their own. A learned potential cooled each from a melt, at 10 K/ps from 1,900 to 700 K, at no pressure. r²SCAN relaxed the cells to zero pressure, though a cube keeps a shear stress of about 1 GPa, and aged them: it put a vacancy (neutral, and +2) or a proton at each O, or a hydride beside each metal atom, relaxed, undid that and relaxed again, and kept any form that was over 0.04 eV lower with no O–O or metal–metal bond. A wider search can still find lower ones. A sputtered or ALD film isn't made so, and its structure may differ.", "known_errors": "Against PySCF's r²SCAN with all electrons in 11 small molecules, the gradients at In, Ga and Zn were on average 10 to 12% too small with the usual potentials, and 2 to 4% with semicore ones, which free the next s and p shells. With either they were about 4% too small at O, and 3% too large at H. In four cells of amorphous InGaZnO₄, semicore potentials raised In's by 10%, Ga's by 9% and Zn's by 4%. No value here is corrected for that. In five defects' cells with the usual potentials, a cutoff of 600 eV or four k-points moved an element's in r²SCAN by under 1% on average. No larger cell was tried, and no second code has repeated a film.", "lab_check": "Against seven measured couplings of Zn, Ga and O in crystalline oxides and hydroxides, r²SCAN's median miss was 20%, which misses our bar of 15%, LAK's 20% and HSE06's 18%. r²SCAN's were 20 to 26% too small at three Ga, 43% at the one Zn, and up to 17% too large at three O. With semicore potentials, which we tried afterwards, its median miss was 18%. We found none at In or H, or in a film.", "series": "Quadrupole couplings: oxygen vacancies in amorphous In–Ga–Zn oxide (In:Ga:Zn = 1:4:1)", "cell": {"name": "cell 3, site 129", "atoms_with_no_defect": "In12 Ga48 Zn12 O102", "side_Å": 12.95, "film's_density_g/cm³": 5.53}, "charge": "+2", "metals_about_the_vacant_site_in_the_perfect_film": "Ga3", "atoms_within_4_Å_of_the_defect_or_described_below,_by_their_numbers_in_this_cell,_xyz_in_Å": "the vacant site: 0.00 0.00 0.00; Ga 39: 1.49 -0.01 -0.67; O 117: -0.03 1.14 -1.33; Ga 16: -1.47 1.80 -0.27; O 95: -1.78 -1.56 0.40; O 120: 1.91 -1.39 0.56; O 88: -2.06 1.13 1.33; O 167: 2.37 1.61 -0.45; Ga 21: -1.06 -2.61 -0.97; O 163: -0.94 -1.53 -2.44; O 169: 1.88 -0.67 -2.31; O 160: -2.69 0.77 -1.31; O 172: -0.18 3.15 0.55; Ga 17: -1.11 -2.25 2.00; Ga 29: -1.29 0.68 2.98; O 136: 0.70 -3.07 -1.21; In 0: -1.51 0.39 -3.00; Ga 26: -3.32 -0.69 -0.46; O 143: -0.61 -1.00 3.23; In 2: 1.14 3.14 -1.35; Ga 36: 0.79 3.00 2.08; Ga 24: 0.73 -1.68 -3.40; O 156: 0.01 1.89 3.39; Ga 38: 1.97 -3.43 0.13; O 166: 0.18 -3.57 1.76", "about_this_form": ["The film doesn't go back once this defect is undone, so its changes include a lasting rearrangement."], "nuclei": [{"nucleus": "¹⁷O of atom 117", "is": "the most changed O within 4 Å", "neighbours_(and_how_many_O_each_metal_has)": "Ga at 1.91 Å (5 O), Ga at 2.02 Å (4 O), In at 2.32 Å (6 O), In at 2.35 Å (6 O)", "from_the_defect_Å": 1.75, "in_the_perfect_film": "Ga at 1.97 Å (6 O), In at 2.12 Å (6 O), Ga at 2.16 Å (5 O), In at 2.16 Å (6 O)", "moved_from_there_Å": 1.15, "in_the_perfect_film_in_r²SCAN": {"C_Q_MHz": -2.83, "η": 0.6}, "C_Q_MHz": {"r²SCAN": -2.7, "LAK": -2.69, "HSE06": -2.66}, "η": {"r²SCAN": 0.78, "LAK": 0.82, "HSE06": 0.73}}, {"nucleus": "⁷¹Ga of atom 39", "is": "the most changed metal within 4 Å", "neighbours": "O at 1.81, 1.85, 1.90 and 2.02 Å; nearest metal Ga at 3.15 Å", "from_the_defect_Å": 1.64, "in_the_perfect_film": "O at 1.84, 1.85, 1.86 and 1.89 Å; nearest metal Ga at 2.84 Å", "moved_from_there_Å": 0.36, "in_the_perfect_film_in_r²SCAN": {"C_Q_MHz": 13.3, "η": 0.63}, "C_Q_MHz": {"r²SCAN": 25.3, "LAK": 25.4, "HSE06": 26.2}, "η": {"r²SCAN": 0.19, "LAK": 0.19, "HSE06": 0.19}}], "other_atoms_within_4_Å": {"columns": "the atom (and its neighbours), its distance from the defect in Å, C_Q in MHz in the perfect film in r²SCAN, the same here in r²SCAN, LAK and HSE06, and η here in r²SCAN", "rows": ["Ga 16 (5 O, was 6 O) 2.34 10.9 7.0 7.0 7.2 0.71", "O 95 (Ga3, was Ga3Zn) 2.40 5.63 5.95 5.61 6.13 0.46", "O 120 (InGa2) 2.43 6.14 -6.01 -5.76 -6.20 0.95", "O 88 (Ga3) 2.70 5.15 5.51 5.19 5.67 0.10", "O 167 (InGa2) 2.90 5.54 4.70 4.42 4.86 0.34", "Ga 21 (4 O) 2.98 14.9 25.1 25.1 25.9 0.48", "O 163 (InGa2) 3.03 3.43 4.56 4.24 4.77 0.82", "O 169 (Ga3) 3.05 5.34 5.42 5.04 5.65 0.22", "O 160 (InGa2) 3.09 4.28 3.68 3.37 3.84 0.68", "O 172 (InGa3) 3.20 -3.64 -3.55 -3.41 -3.65 0.52", "Ga 17 (4 O) 3.21 -19.6 13.1 13.0 13.6 0.77", "Ga 29 (4 O) 3.31 26.8 24.2 24.0 24.8 0.25", "O 136 (InGa2) 3.37 5.72 4.01 3.81 4.11 0.30", "In 0 (6 O) 3.38 87 193 191 203 0.40", "Ga 26 (4 O) 3.42 28.2 21.5 21.5 22.3 0.18", "O 143 (Ga2Zn) 3.44 6.06 6.16 5.69 6.38 0.23", "In 2 (6 O) 3.61 177 114 113 -121 0.99", "Ga 36 (4 O) 3.74 21.2 20.4 20.5 21.2 0.65", "Ga 24 (5 O) 3.86 18.2 22.5 22.6 23.0 0.54", "O 156 (InGa2) 3.88 5.87 5.86 5.48 6.07 0.34", "Ga 38 (5 O) 3.96 -14.0 -21.9 -22.3 -22.5 0.50", "O 166 (Ga3) 3.99 4.50 -2.89 -2.75 -2.98 0.75"]}, "run_times": ["r²SCAN ground state, with core levels and field gradients, in VASP, 2 runs (173 to 174 atoms): 623 to 761 s each on 16 vCPUs (AMD EPYC, Intel Xeon).", "LAK ground state, with core levels and field gradients, in VASP (173 atoms): 907 s on 16 vCPUs (AMD EPYC).", "HSE06 ground state, with core levels and field gradients, in VASP (173 atoms): 3,378 s on 16 vCPUs (AMD EPYC)."]}